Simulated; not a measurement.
{"what": "Modifying a surface, as before an etch: added HBr, on bare wurtzite ZnO(10-10)", "coverage": "8 HBr molecules in the cell, which is 6.0 per nm², or 1 for each (1×1) cell of the unreconstructed face", "series": "The coverage changes, through 1, 2, 4, 6, 8 and 12 in the cell.", "method": "Plane-wave PAW DFT in our DFT code, with a smooth cutoff centred on 570 eV, a Γ-centred 2×2 mesh, a dipole correction, and Gaussian smearing of 0.02 eV, extrapolated to zero. Slabs and gases were relaxed in r²SCAN+rVV10. RPBE, rev-vdW-DF2 and HSE06 are single points on the r²SCAN+rVV10 structures and lattice, and of those only rev-vdW-DF2 has dispersion. The cell keeps the untreated lattice, so a modified layer can be strained. Energies have no zero-point, thermal or spin–orbit terms, and none is a barrier. Each slab's energy had a search for lower electronic states, spin-polarised ones included (a lighter one in HSE06). Each gas is the lowest of a few shapes, in each functional's own lowest spin, which needn't be the measured ground state.", "starting_surface": "Zn₆₄O₆₄, over 134.1 Å². The slab was cut from the bulk crystal, with 4 bilayers, of which the lowest 2 are held. Its back is bare and relaxed.", "search": "Basin hopping with short anneals, on the learned potentials PET-MAD-XS and PET-MAD-S (1.6), which have no spin, tried 29,348 structures, with the added atoms on the surface, in its bonds and beneath it. From the lowest, 400 more were tried on another learned potential. The lowest structures at a lower coverage (repeated at other sites) and with other added elements were also tried here, first on a learned potential. The surface's own atoms could move, but none was added or lost. A structure didn't count if a molecule had come off (but for a hydride that hydrogen bonds hold), if two like added atoms had bonded, if one lay among the held atoms, or if it stood over 6 Å above the starting top. DFT calculated 20 of them and relaxed 19, with PET-MAD-S choosing the optimiser's steps. The lowest in this cell needn't be the real surface's form, nor one that it can reach.", "known_errors": "This surface's values haven't been checked against measurements. On elemental metals, r²SCAN+rVV10 overbound 14 measured adatoms by a mean 12% of their bonds (0.41 eV), and RPBE erred by 5%. Against nine measured enthalpies of reactions among main-group gases, the bare electronic energies were off by a mean 2% (0.16 eV) in r²SCAN+rVV10, 8% in RPBE, 5% in rev-vdW-DF2 and 2% in HSE06. Against four of tungsten's fluorides, which also lack spin–orbit coupling, r²SCAN+rVV10 overbound by a mean 7% (0.9 eV). Removal energies haven't been checked against measurements, and aren't etch rates. They can jump by several eV between coverages, with how well the hole heals. Of about 1,600 whose remaining atoms another calculation also reached, a fifth were over 10% lower with the rest in its lowest known form. RPBE's removal energies can be far below the others'. In one test each on Si, TiN and HfO₂, relaxing the slabs in RPBE at its own volume raised them by 1, 5 and 19% (up to 0.65 eV), which closed under a fifth of that difference. A second search, twice as hard and from another seed, ended over 0.05 eV a cell above or below the first in 3 of 78 plain overlayers, and in 33 of 76 rebuilt layers. Those 33 differed by a median 3% of the mean reaction energy (0.04 eV), and four by over 10%. On the same structures and one k-point, VASP differed from our DFT code by a mean 0.7% in both 173 reaction energies (0.01 eV) and 100 removal energies (0.03 eV). Lower structures can still have been missed. A rebuilt layer's shift of levels depends on the structure that its search ended in, which all the methods share. In 76 such layers a second search moved it by a mean 22% (0.24 eV) in r²SCAN+rVV10, and by up to 2 eV, with a change of sign. It moved 78 plain overlayers' shifts by a mean 4%, and seven of those by 0.05 to 0.5 eV.", "lowest_structure_in_r²SCAN+rVV10": "Back bonds broken in the cell: 3. Added atoms that lie beneath a neighbour, other than H on N, O or a halogen: 0. Atoms other than H, N, O, S and halogens that lie over 1.2 Å from the starting places that they best match: 1 Zn (up to 4.5 Å; 1 lifted by over 1.5 Å, and at most 2.4). Still whole: 0 of the 8 HBr. New bonds among the surface's own atoms: 1 Zn–O.", "reaction_energies_eV (negative is downhill)": [{"reaction": "HBr(g) → HBr(surface, split or whole)", "mean_from_the_starting_surface": {"r²SCAN+rVV10": -2.19, "RPBE": -1.52, "rev-vdW-DF2": -1.97, "HSE06": -1.93}, "methods_on_its_sign": "they agree", "mean_from_6_to_8_in_the_cell": {"r²SCAN+rVV10": -1.31, "RPBE": -0.66, "rev-vdW-DF2": -1.16, "HSE06": -1.06}}], "taking_off_an_atom": {"about": "The energy to take one atom of the surface into the gas, alone or with ligands from within 5 Å. PET-MAD-S ranked up to 12 unlike atoms that have enough within that reach, mostly with only their own and the nearest others, and DFT relaxed what the easiest of those left behind. That had no further search, so each value is an upper bound on its reaction's energy in this cell. A lone atom was taken from a modified site. Bonds and moves are net changes, since a like atom can drop into the hole. Only these products were tried.", "from_this_surface": [{"leaves_as": "ZnBr₂(g)", "its_unpaired_electrons_in_r²SCAN+rVV10": 0, "energy_eV": {"r²SCAN+rVV10": 1.73, "RPBE": -0.12, "rev-vdW-DF2": 1.27, "HSE06": 0.76}, "methods_on_the_sign": "they disagree, though the two with dispersion agree", "bonds_cut": {"Zn–O": 1, "Zn–Br": 1}, "net_bonds_gained_by_the_rest": {"Zn–Br": -1}, "its_ligands": "It had 2 of its 2 ligands already.", "atoms_tried": 12, "largest_move_of_the_rest_Å": 1.42}, {"leaves_as": "H₂O(g)", "its_unpaired_electrons_in_r²SCAN+rVV10": 0, "energy_eV": {"r²SCAN+rVV10": 1.28, "RPBE": 0.67, "rev-vdW-DF2": 1.15, "HSE06": 0.96}, "methods_on_the_sign": "they agree", "bonds_cut": {"Zn–O": 2, "O–H": 1}, "net_bonds_gained_by_the_rest": {"Zn–Br": 2}, "its_ligands": "It had 1 of its 2 ligands, and took 1 from other atoms.", "atoms_tried": 12, "largest_move_of_the_rest_Å": 2.45}]}, "the_modified_layer": {"about": "All in r²SCAN+rVV10, as means over each group. For the surface's own atoms, two numbers are the values before and after the modification. Bonds are judged by distance. A back bond joins two of the starting surface's atoms, other than H and terminal groups, and counts as broken once it's 25% longer or another atom has gone into it. ICOHP (more negative for a stronger covalent bond, and not a bond energy) and the bond order ICOBI come from our DFT code's own, still provisional projection, and compare only between bonds of the same elements. Bader's charges are left out where their basins are in doubt. Löwdin's depend on the projection, and show only trends.", "added_atoms": [{"atoms": "5 Br, bonded to 1 Zn", "height_over_those_Å": 1.41, "Bader_charge_e": -0.57, "Löwdin_charge_e": -0.54, "Br–Zn": {"length_Å": 2.35, "range_Å": [2.32, 2.38], "ICOHP_eV": -2.2, "ICOBI": 0.37}}, {"atoms": "3 Br, bonded to 2 Zn", "height_over_those_Å": 1.67, "Bader_charge_e": -0.54, "Löwdin_charge_e": -0.53, "Br–Zn": {"length_Å": 2.485, "range_Å": [2.36, 2.61], "ICOHP_eV": -1.66, "ICOBI": 0.28}}, {"atoms": "8 H, bonded to 1 O", "height_over_those_Å": 0.86, "Bader_charge_e": 0.6, "Löwdin_charge_e": 0.38, "H–O": {"length_Å": 0.982, "ICOHP_eV": -9.07, "ICOBI": 0.73}}], "lowest_and_highest_added_atom_over_the_starting_top_Å": [-0.6, 2.85], "mean_distance_to_the_nearest_like_added_atom_Å": {"H": 3.04, "Br": 3.73}, "the_surface's_atoms": [{"atoms": "8 O, bonded to 1 H of the added atoms", "rise_Å": -0.06, "Bader_charge_e": [-1.25, -1.27], "change_of_Löwdin_charge_e": 0.23, "back_bonds_an_atom": {"before": 3.1, "kept": 2.9, "broken": 0.2}, "kept_back_bonds": {"to": "Zn", "length_Å": [1.897, 2.014], "ICOHP_eV": [-2.48, -1.73], "ICOBI": [0.324, 0.209]}}, {"atoms": "6 Zn, bonded to 1 Br of the added atoms", "rise_Å": 0.45, "Bader_charge_e": [1.24, 1.22], "change_of_Löwdin_charge_e": -0.04, "back_bonds_an_atom": {"before": 3.0, "kept": 3.0}, "kept_back_bonds": {"to": "O", "length_Å": [1.888, 2.011], "ICOHP_eV": [-2.41, -1.78], "ICOBI": [0.328, 0.224]}}, {"atoms": "1 Zn, bonded to 2 Br of the added atoms", "rise_Å": 0.58, "Bader_charge_e": [1.24, 1.23], "change_of_Löwdin_charge_e": -0.05, "back_bonds_an_atom": {"before": 3.0, "kept": 3.0}, "kept_back_bonds": {"to": "O", "length_Å": [1.888, 2.038], "ICOHP_eV": [-2.41, -1.62], "ICOBI": [0.328, 0.205]}}, {"atoms": "1 lifted Zn, bonded to 3 Br of the added atoms", "rise_Å": 2.44, "Bader_charge_e": [1.24, 1.07], "change_of_Löwdin_charge_e": -0.12, "back_bonds_an_atom": {"before": 3.0, "kept": 0.0, "broken": 3.0, "new": {"O": 1.0}}}], "broken_back_bonds_in_the_cell": 3}, "levels_eV": {"about": "The edges are the highest filled and lowest empty levels on the mesh, from the vacuum over the top face. The whole slab's are often states of its untreated back, so the upper half's take only levels with a third or more of their weight above about the starting slab's middle, and can jump by 1 eV or more as a level crosses that share. They are a thin slab's, which may be surface states, and aren't the bulk's ionisation energy or electron affinity.", "edges": {"r²SCAN+rVV10": {"before": {"whole_slab": [-5.91, -4.65], "upper_half": [-5.91, -4.65]}, "after": {"whole_slab": [-7.19, -6.06], "upper_half": [-7.19, -6.06]}}, "HSE06": {"before": {"whole_slab": [-6.7, -4.17], "upper_half": [-6.7, -4.17]}, "after": {"whole_slab": [-7.69, -5.73], "upper_half": [-7.69, -5.73]}}}, "rise_of_the_vacuum_level_over_the_held_atoms'_potential": {"r²SCAN+rVV10": 1.51, "RPBE": 1.51, "rev-vdW-DF2": 1.33, "HSE06": 1.67}}, "other_structures": {"others_that_r²SCAN+rVV10_relaxed_to_within_0.01_to_0.2_eV_a_cell": 4, "some_with_other_sites_or_bonds (which needn't be the next lowest)": [{"r²SCAN+rVV10_energy_above_this_one_eV_a_cell": 0.07, "added_atoms": "8 H bonded to 1 O; 5 Br bonded to 2 Zn; 3 Br bonded to 1 Zn. Broken bonds of the surface's own: 3. New ones: 1."}, {"r²SCAN+rVV10_energy_above_this_one_eV_a_cell": 0.16, "added_atoms": "8 Br bonded to 2 Zn; 8 H bonded to 1 O. Broken bonds of the surface's own: 0."}]}, "structure": {"about": "Relaxed in r²SCAN+rVV10, in Cartesian Å, and without its 64 deepest atoms.", "cell": [[12.903, 0.0, 0.0], [0.0, 10.392, 0.0], [0.0, 0.0, 29.0]], "added": ["Br 6.03 4.73 14.17", "Br 10.25 3.97 14.09", "Br 8.64 7.42 13.61", "Br 7.71 1.22 13.40", "Br 3.85 1.65 13.38", "Br 3.49 7.38 13.36", "Br 12.69 7.21 13.35", "Br 0.23 1.45 13.29", "H 1.61 4.81 12.32", "H 4.97 4.72 12.25", "H 11.31 9.99 12.22", "H 1.54 10.07 12.21", "H 4.81 10.05 12.17", "H 11.30 4.23 12.10", "H 8.04 9.97 12.06", "H 12.16 2.36 10.71"], "others": ["Zn 8.23 4.91 13.41", "Zn 1.65 2.38 11.63", "Zn 1.62 7.64 11.56", "Zn 8.11 2.51 11.46", "O 1.65 4.43 11.43", "O 8.10 4.50 11.40", "Zn 4.79 2.46 11.39", "Zn 11.36 7.55 11.39", "Zn 4.78 7.65 11.36", "Zn 8.12 7.59 11.32", "O 1.61 9.67 11.32", "O 11.25 9.63 11.31", "O 4.83 4.48 11.29", "O 4.86 9.69 11.26", "O 8.07 9.58 11.14", "O 11.40 4.35 11.13", "O 6.42 7.09 10.47", "Zn 9.71 4.99 10.45", "Zn 6.55 5.10 10.44", "Zn 12.86 10.38 10.41", "O 9.77 7.02 10.40", "Zn 3.22 5.19 10.39", "Zn 0.04 5.17 10.39", "O 6.37 1.99 10.39", "Zn 3.22 0.01 10.37", "O 3.10 1.96 10.36", "Zn 6.49 0.06 10.35", "Zn 9.69 0.05 10.34", "O 3.17 7.13 10.32", "O 0.11 7.12 10.32", "O 9.54 1.92 10.32", "O 0.02 1.96 10.25", "O 12.90 9.75 8.57", "O 6.45 4.55 8.56", "O 3.23 4.54 8.56", "Zn 6.45 7.74 8.56", "O 3.23 9.74 8.55", "O 6.44 9.72 8.54", "Zn 9.70 7.71 8.54", "Zn 9.65 2.56 8.54", "O 9.69 9.68 8.53", "O 0.04 4.56 8.52", "O 9.68 4.54 8.52", "Zn 6.45 2.57 8.51", "Zn 3.20 2.57 8.50", "Zn 0.02 7.76 8.50", "Zn 3.22 7.76 8.49", "Zn 12.88 2.61 8.39", "Zn 8.08 10.36 7.63", "Zn 11.29 5.18 7.62", "Zn 4.85 5.17 7.62", "Zn 8.07 5.17 7.62", "Zn 11.28 10.36 7.62", "Zn 1.61 10.36 7.62", "Zn 4.85 10.38 7.61", "Zn 1.64 5.20 7.60", "O 8.06 7.15 7.60", "O 4.85 7.14 7.58", "O 4.82 1.95 7.57", "O 11.31 7.14 7.56", "O 11.26 1.93 7.55", "O 8.04 1.93 7.55", "O 1.61 1.93 7.54", "O 1.63 7.15 7.54"]}, "run_times": ["r²SCAN+rVV10 relaxation of the starting surface in our DFT code, with other functionals' single points (128 atoms): 846 s on 16 vCPUs (AMD EPYC).", "r²SCAN+rVV10 relaxations of a gas in our DFT code, with other functionals' single points, 3 runs (2 to 3 atoms): 320 to 800 s each on 8 vCPUs (AMD EPYC).", "relaxations with the treatment undone, on the learned potential PET-MAD-S (1.6): 26 s on 16 vCPUs (AMD EPYC).", "HSE06 single points in our DFT code, from r²SCAN+rVV10's states (128 atoms): 46 s on one H200.", "basin hopping on the learned potentials PET-MAD-XS and PET-MAD-S (1.6), 2 runs (144 atoms): 3,025 to 4,537 s each on 16 vCPUs (AMD EPYC, Intel Xeon).", "random changes to structures, with no calculation, 2 runs: 8 to 13 s each on 4 vCPUs (Intel Xeon).", "relaxations with a learned potential, and not DFT, 5 runs (144 atoms): 1 to 32 s each on one shared H100.", "r²SCAN+rVV10 relaxations of a coverage's candidates in our DFT code, with other functionals' single points (144 atoms): 3,203 s on 16 vCPUs (AMD EPYC).", "r²SCAN+rVV10 relaxations of the surfaces that products leave behind, in our DFT code, with other functionals' single points (141 atoms): 1,684 s on 16 vCPUs (AMD EPYC).", "HSE06 single points in our DFT code, from r²SCAN+rVV10's states (141 atoms): 3,928 s on 32 vCPUs (Intel Xeon)."]}